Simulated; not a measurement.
{"formula": "La8Co2N", "space_group": "C2/m", "property": "orbital make-up of the electronic states", "method": {"name": "r²SCAN, with Löwdin's projections of the states", "program": "our DFT code", "known_error": "In our tests on 61 crystals, our DFT code and VASP agreed within 0.05 eV on a centre and 1 point on a share nine times in ten, but another choice of orbitals often changes a share by 10 to 60% of itself, and typically moves a centre by 0.1 eV, or by 0.3 for an early metal's d and 0.7 for a metal's p."}, "notes": ["Our DFT code projects the states on free atoms' orbitals, made orthogonal by Löwdin's method, and our own script averages over energy, so counts and shares are approximate.", "A shell's centre is the mean energy of the middle 80% of its filled states, over all its element's atoms, and its marks are the means around their 10% and 90% points. Its count includes its share of the bonds, so a formally empty shell has one too.", "What a shell has below the lowest energy that is counted, as in the 2s bands of N, O and F, is left out, so its count can be short.", "Energies are from the Fermi level, and states are counted down to −12 eV. A shell may have gaps between its marks, so its centre is a mean and needn't be a level. Weight in a distant band can pull a mark far out, and the centre too.", "Densities of states are of both spins, and are converged to about 5%, except beside narrow peaks and in dips. Those at the Fermi level are averaged over about 0.1 eV, so beside a steep edge they take in its tail.", "The rest of the states lies in shells that aren't named, such as most elements' outer s, or in no orbital, as between the atoms. Most metals' empty p shells aren't projected on, so their neighbours' counts and shares take in part of that weight.", "The d shell of La is wide enough to take in part of the neighbours' states, so its weight in the filled states and at the Fermi level can be too high.", "The f shell of La is empty in the free atom, so its count is mixed in from other states, and its weight in the filled states and at the Fermi level depends much on the projection."], "caution": "The crystal's structure or ground state is in some doubt; see the notes after the results.", "values": {"filled_shells": {"La 5d": {"electrons_per_atom": 2.2, "centre_eV": -1.36, "lower_mark_eV": -2.9, "upper_mark_eV": -0.3}, "La 4f": {"electrons_per_atom": 0.2, "centre_eV": -1.3, "lower_mark_eV": -3.0, "upper_mark_eV": -0.2}, "Co 3d": {"electrons_per_atom": 7.9, "centre_eV": -1.58, "lower_mark_eV": -2.1, "upper_mark_eV": -0.8}, "N 2p": {"electrons_per_atom": 3.9, "centre_eV": -3.25, "lower_mark_eV": -3.5, "upper_mark_eV": -2.3}}, "states_at_the_fermi_level_per_eV_per_atom": 0.87, "mean_states_per_eV_per_atom_in_ranges_from_the_fermi_level": {"−1.5 to 0 eV": 1.07, "−0.3 to 0 eV": 0.89, "0 to 0.3 eV": 1.03, "0 to 1.5 eV": 1.21}, "shares_at_the_fermi_level_percent": {"La 5d": 67, "Co 3d": 11, "La 4f": 7, "N 2p": 1, "the rest": 14}, "states_at_the_fermi_level_per_eV_per_atom_of_its_element": {"La 5d": 0.8, "La 4f": 0.085, "Co 3d": 0.5, "N 2p": 0.1}}, "structure": {"cell": {"a": 19.418, "b": 3.744, "c": 8.945, "beta": 91.98}, "sites": [["La", "4i", 0.1028, 0, 0.544], ["La", "4i", 0.1346, 0, 0.9557], ["La", "4i", 0.2723, 0, 0.6732], ["La", "4i", 0.484, 0, 0.8084], ["Co", "4i", 0.3433, 0, 0.2864], ["N", "2a", 0, 0, 0]], "relaxed_in": "r²SCAN", "starting_structure": "a calculated one from the Alexandria database"}, "ground_state": {"method": "r²SCAN", "program": "our DFT code", "energy_above_hull_meV_per_atom": 78, "magnetic_order": "ferromagnetic"}, "notes_on_the_results": {"notes": ["Within 1.5 eV of the Fermi level the density of states, per eV and atom and averaged over about 0.1 eV, is highest (2.42) at the lower end of that range. Within 1.5 eV of the Fermi level it is lowest (0.81) at −0.10 eV.", "The remaining notes are on the crystal's structure and ground state.", "DFT often gives a metal weak moments that the real one lacks, so this one's may not be real."]}, "run_times": {"this_property": ["Our DFT code, r²SCAN single point with density of states, 2 runs (11 atoms, 400 k-points, 2,592-point k-mesh for the density of states, spin-polarised): 7.1 to 10 min each on 16 vCPUs (AMD EPYC)."]}}